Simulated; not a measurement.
{"formula": "TlCl", "space_group": "Fm-3m", "property": "band gap", "method": {"name": "HSE06, without phonons or spin–orbit coupling, but for the values that name the coupling", "program": "dft", "known_error": "In our tests on ten halides of Tl or Pb, HSE06 without spin–orbit coupling missed the measured gap by 0.3 eV on average, either way."}, "notes": ["The change that spin–orbit coupling makes to the gap is from HSE06 made self-consistent with it.", "In our tests on five halides of Tl or Pb, HSE06's gap with the coupling was 0.4 to 1.0 eV narrower than the measured one.", "The remaining notes are on the crystal's structure and ground state.", "A real form can lie above another if it is made at high pressure or temperature. DFT can also misrank two forms, as r²SCAN puts rutile above anatase, and hcp Co above bcc."], "values": {"band_gap_eV": 3.02, "gap_type": "direct", "valence_top_at": "L", "conduction_bottom_at": "L", "least_direct_gap_eV": 3.02, "band_gap_with_spin_orbit_eV": 2.81, "least_direct_gap_with_spin_orbit_eV": 2.81}, "measured": ["Measured on TlCl (Pm-3m): band gap 3.22 eV (indirect).", "Measured on TlCl (Pm-3m): band gap 3.2 eV (single crystal, luminescence excitation spectra).", "Measured on TlCl (cubic, Pm-3m): band gap 3.2 eV.", "Measured on TlCl (CsCl structure, Pm-3m): smallest direct gap 3.41 eV (4.2 K, X6+ to X6-).", "Measured on TlCl (Pm-3m): smallest direct gap 3.42 eV."], "structure": {"cell": {"a": 6.363}, "sites": [["Tl", "4a", 0, 0, 0], ["Cl", "4b", 0.5, 0.5, 0.5]], "relaxed_in": "r²SCAN+rVV10", "starting_structure": "a calculated one from the Materials Project"}, "ground_state": {"method": "r²SCAN+rVV10", "program": "dft", "energy_above_hull_meV_per_atom": 39, "band_gap_eV": 2.51, "band_gap_with_spin_orbit_eV": 2.29, "magnetic_order": "none"}, "notes_on_the_results": {"notes": ["The remaining notes are on the crystal's structure and ground state.", "The crystal lies 39 meV per atom above another structure of this formula, a measured one (COD 9008794) in space group Pm-3m."]}, "run_times": {"this_property": ["HSE06 single point with band energies (2 atoms, 5×5×5 k-mesh, bands at 1 k-point): 5 s on 16 vCPUs (AMD EPYC).", "HSE06 single point (2 atoms, 4×4×4 k-mesh): 4 s on 16 vCPUs (AMD EPYC).", "HSE06+SOC single point (2 atoms, 4×4×4 k-mesh): 9 s on 16 vCPUs (AMD EPYC).", "Together these used 4.8 vCPU-minutes."]}}